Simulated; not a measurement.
{"formula": "Fe7C3", "space_group": "P6_3mc", "property": "orbital make-up of the electronic states", "method": {"name": "r²SCAN, with Löwdin's projections of the states", "program": "our DFT code", "known_error": "In our tests on 61 crystals, our DFT code and VASP agreed within 0.05 eV on a centre and 1 point on a share nine times in ten, but another choice of orbitals often changes a share by 10 to 60% of itself, and typically moves a centre by 0.1 eV, or by 0.3 for an early metal's d and 0.7 for a metal's p."}, "notes": ["Our DFT code projects the states on free atoms' orbitals, made orthogonal by Löwdin's method, and our own script averages over energy, so counts and shares are approximate.", "A shell's centre is the mean energy of the middle 80% of its filled states, over all its element's atoms, and its marks are the means around their 10% and 90% points. Its count includes its share of the bonds, so a formally empty shell has one too.", "Energies are from the Fermi level, and states are counted down to −12 eV, or −17 for C 2p. A shell may have gaps between its marks, so its centre is a mean and needn't be a level. Weight in a distant band can pull a mark far out, and the centre too.", "Densities of states are of both spins, and are converged to about 5%, except beside narrow peaks and in dips. Those at the Fermi level are averaged over about 0.1 eV, so beside a steep edge they take in its tail.", "The rest of the states lies in shells that aren't named, such as most elements' outer s, or in no orbital, as between the atoms. Most metals' empty p shells aren't projected on, so their neighbours' counts and shares take in part of that weight.", "The remaining notes are on the crystal's structure and ground state.", "A real form can lie above another if it is made at high pressure or temperature. DFT can also misrank two forms, as r²SCAN puts rutile above anatase, and hcp Co above bcc.", "r²SCAN puts the magnetic metals Cr, Fe and Co too low in energy beside many of their compounds, so one that has been made can seem unstable, most of all where that element is among its competing phases.", "r²SCAN can give a metal moments that are too large, or that the real one lacks, and can choose the wrong order."], "caution": "The crystal's structure or ground state is in some doubt; see the notes after the results.", "structure": {"cell": {"a": 6.839, "c": 4.508}, "sites": [["Fe", "2b", "1/3", "2/3", 0], ["Fe", "6c", 0.1233, 0.8767, 0.1716], ["Fe", "6c", 0.4552, 0.5448, 0.4983], ["C", "6c", 0.1845, 0.8155, 0.7754]], "relaxed_in": "r²SCAN", "starting_structure": "a calculated one from the Materials Project"}, "values": {"filled_shells": {"Fe 3d": {"electrons_per_atom": 6.7, "centre_eV": -2.94, "lower_mark_eV": -5.7, "upper_mark_eV": -1.0}, "C 2p": {"electrons_per_atom": 3.5, "centre_eV": -5.8, "lower_mark_eV": -7.7, "upper_mark_eV": -2.8}}, "states_at_the_fermi_level_per_eV_per_atom": 0.46, "mean_states_per_eV_per_atom_in_ranges_from_the_fermi_level": {"−1.5 to 0 eV": 0.72, "−0.3 to 0 eV": 0.35, "0 to 0.3 eV": 0.49, "0 to 1.5 eV": 0.77}, "shares_at_the_fermi_level_percent": {"Fe 3d": 87, "C 2p": 8, "the rest": 5}, "states_at_the_fermi_level_per_eV_per_atom_of_its_element": {"Fe 3d": 0.57, "C 2p": 0.12}}, "ground_state": {"method": "r²SCAN", "program": "our DFT code", "energy_above_hull_meV_per_atom": 200, "magnetic_order": "ferromagnetic"}, "notes_on_the_results": {"notes": ["Within 1.5 eV of the Fermi level the density of states, per eV and atom and averaged over about 0.1 eV, is highest (1.34) at −1.45 eV. Within 1.5 eV of the Fermi level it is lowest (0.31) at −0.20 eV.", "The remaining notes are on the crystal's structure and ground state.", "Another structure of this formula, one from the Materials Project in space group Pnma, lies 11 meV per atom below the crystal."]}, "run_times": {"this_property": ["Our DFT code, r²SCAN single point with density of states (20 atoms, 288 k-points, 1,815-point k-mesh for the density of states, spin-polarised): 2.6 min on 16 vCPUs (AMD EPYC)."]}}